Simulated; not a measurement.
{"formula": "Pd12Cu3Ga", "space_group": "P4/mmm", "property": "relaxed structure and formation energy", "method": {"name": "r²SCAN", "program": "dft", "known_error": "On alloys and other crystals with few anions or none in our tests, it missed measured formation enthalpies by 0.05 eV per atom and volumes by 1.5% on average. Its competing phases and elements may have used any of our builds. Put on one zero, their energies agreed within 0.13 meV per atom in nine of ten, but about one magnetic run in fifty ended in another state."}, "notes": ["A learned potential took the relaxation's first steps, and DFT finished it. No distortion of lower symmetry was looked for, except any that an order of spins or orbitals brings, so the crystal may be unstable against one.", "The hull is built from a list of measured and predicted phases of these elements, in the same method. Most of those were relaxed by a learned potential and then loosely by DFT, which in a few left the potential's cell as it was.", "In our tests the cohesive energies of 22 transition metals missed by 0.4 eV per atom on average, and a compound carries its elements' errors in proportion.", "The states at the Fermi level are averaged over about 0.1 eV.", "A label such as Pd1 counts that element's sites, in the structure's order.", "The formation energy is relative to fcc Pd (ferromagnetic in r²SCAN, unlike the real metal; the moments lower that metal by about 10 meV per Pd atom), fcc Cu and α-Ga.", "Our list of phases has no other structure of this formula, so none was compared."], "values": {"formation_energy_eV_per_atom": -0.156, "energy_above_hull_meV_per_atom": 27, "cohesive_energy_eV_per_atom": 4.14, "band_gap_eV": 0.0, "states_at_fermi_level_per_eV_per_atom": 1.02, "unenhanced_sommerfeld_coefficient_mJ_per_K2_per_mol_of_atoms": 2.41, "density_g_per_cm3": 11.19, "volume_Å3_per_atom": 14.26, "magnetic_order": "none", "dimensions_of_bonding": 3, "is_polar": false, "nearest_neighbours_Å": {"Pd–Cu": 2.71, "Pd–Pd": 2.71, "Pd–Ga": 2.73}, "neighbours": {"Pd1, Pd3 and Pd4": "8 Pd at 2.71 to 2.73 Å and 4 Cu at 2.71 to 2.73 Å [cuboctahedron]", "Pd2": "4 Ga at 2.73 Å and 8 Pd at 2.73 Å [cuboctahedron]", "Pd5": "2 Cu at 2.72 Å, 8 Pd (2 at 2.72 and 6 at 2.73 Å) and 2 Ga at 2.73 Å [cuboctahedron]", "Cu1 and Cu2": "12 Pd at 2.71 to 2.73 Å [cuboctahedron]", "Ga": "12 Pd at 2.73 Å [cuboctahedron]"}, "shortest_distances_of_other_pairs_Å": {"Cu–Cu": 3.81, "Cu–Ga": 3.85, "Ga–Ga": 3.86}, "lowest_mixture_of_other_formulas": [{"formula": "Pd6Cu2Ga", "space_group": "Fmmm", "share_of_atoms": 0.375, "formation_energy_eV_per_atom": -0.297, "structure_is_from": "Alexandria"}, {"formula": "Pd", "share_of_atoms": 0.375}, {"formula": "Pd6Cu5Ga", "space_group": "Cmmm", "share_of_atoms": 0.25, "formation_energy_eV_per_atom": -0.286, "structure_is_from": "OQMD"}], "energy_above_that_mixture_meV_per_atom": 27}, "structure": {"cell": {"a": 3.859, "c": 15.317}, "sites": [["Pd", "1a", 0, 0, 0], ["Pd", "1b", 0, 0, 0.5], ["Pd", "2g", 0, 0, 0.2483], ["Pd", "4i", 0, 0.5, 0.1241], ["Pd", "4i", 0, 0.5, 0.3738], ["Cu", "1c", 0.5, 0.5, 0], ["Cu", "2h", 0.5, 0.5, 0.249], ["Ga", "1d", 0.5, 0.5, 0.5]], "relaxed_in": "r²SCAN", "before_relaxation": {"source": "a calculated one from the Alexandria database", "space_group": "P4/mmm", "cell": {"a": 3.904, "c": 15.544}, "sites": [["Pd", "1a", 0, 0, 0], ["Pd", "1b", 0, 0, 0.5], ["Pd", "2g", 0, 0, 0.2486], ["Pd", "4i", 0, 0.5, 0.1244], ["Pd", "4i", 0, 0.5, 0.374], ["Cu", "1c", 0.5, 0.5, 0], ["Cu", "2h", 0.5, 0.5, 0.2494], ["Ga", "1d", 0.5, 0.5, 0.5]]}}, "notes_on_the_results": {"notes": ["The relaxed crystal is itself among the listed phases, one from Alexandria.", "No lower state came from starting with parallel or opposed spins. The first, coarse run had moments, which died in the relaxation."]}, "run_times": {"relaxation_and_ground_state": ["The learned potential PET-MAD, first guess at the structure, which DFT may not use (16 atoms): 10 s on 4 vCPUs (AMD EPYC).", "r²SCAN single point, 17 runs (16 atoms): from 21 s (196 k-points, light settings) to 2.3 min (196 k-points, spin-polarised, light settings) on 4 vCPUs (Intel Xeon), summing to 18 min.", "r²SCAN single point, 3 runs: from 19 s (16 atoms, 864 k-points) to 53 s (32 atoms, 98 k-points, spin-polarised, light settings) on 16 vCPUs (Intel Xeon), summing to 97 s.", "r²SCAN relaxation, 3 runs (16 atoms, 4 steps): from 28 s (196 k-points, spin-polarised) to 35 s (864 k-points) on 16 vCPUs (Intel Xeon), summing to 91 s.", "r²SCAN single point with band energies (16 atoms, 196 k-points, bands at 111 k-points): 17 s on 16 vCPUs (Intel Xeon).", "Together these used 2.1 vCPU-hours."]}}